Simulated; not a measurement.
{"formula": "CsPTeSe3", "space_group": "C2/m", "property": "orbital make-up of the electronic states", "method": {"name": "r²SCAN+rVV10, with Löwdin's projections of the states", "program": "our DFT code", "known_error": "In our tests on 61 crystals, our DFT code and VASP agreed within 0.05 eV on a centre and 1 point on a share nine times in ten, but another choice of orbitals often changes a share by 10 to 60% of itself, and typically moves a centre by 0.1 eV, or by 0.3 for an early metal's d and 0.7 for a metal's p."}, "notes": ["Our DFT code projects the states on free atoms' orbitals, made orthogonal by Löwdin's method, and our own script averages over energy, so counts and shares are approximate.", "A shell's centre is the mean energy of the middle 80% of its filled states, over all its element's atoms, and its marks are the means around their 10% and 90% points. Its count includes its share of the bonds, so a formally empty shell has one too.", "Energies are from the valence-band top, and states are counted down to −17 eV. A shell may have gaps between its marks, so its centre is a mean and needn't be a level. Weight in a distant band can pull a mark far out, and the centre too.", "The shares of the highest filled and the lowest empty state are means over any states that are degenerate with them. Those within 0.3 eV can differ, since a flatter band nearby can outweigh that state.", "The rest of the states lies in shells that aren't named, such as most elements' outer s, or in no orbital, as between the atoms. Most metals' empty p shells aren't projected on, so their neighbours' counts and shares take in part of that weight.", "The empty d shell of Cs isn't projected on, so the other atoms' shares take in part of that weight.", "These states are calculated without spin–orbit coupling, which would split Cs 5p, Se 4p and Te 5p."], "caution": "The crystal's structure or ground state is in some doubt; see the notes after the results.", "structure": {"cell": {"a": 12.668, "b": 7.377, "c": 8.945, "beta": 113.81}, "sites": [["Cs", "4i", 0.1897, 0, 0.7619], ["P", "4i", 0.4806, 0, 0.366], ["Te", "4g", 0, 0.2995, 0], ["Se", "4i", 0.2983, 0, 0.2284], ["Se", "8j", 0.0814, 0.2647, 0.3393]], "relaxed_in": "r²SCAN+rVV10", "starting_structure": "a calculated one from the Alexandria database"}, "values": {"filled_shells": {"Cs 5p": {"electrons_per_atom": 6.0, "centre_eV": -8.09, "lower_mark_eV": -8.2, "upper_mark_eV": -7.9}, "P 3p": {"electrons_per_atom": 3.0, "centre_eV": null, "lower_mark_eV": null, "upper_mark_eV": -3.3}, "Te 5s": {"electrons_per_atom": 1.9, "centre_eV": -11.06, "lower_mark_eV": -13.1, "upper_mark_eV": -6.5}, "Te 5p": {"electrons_per_atom": 4.0, "centre_eV": -2.73, "lower_mark_eV": -6.2, "upper_mark_eV": -0.6}, "Se 4p": {"electrons_per_atom": 4.5, "centre_eV": -2.5, "lower_mark_eV": -6.3, "upper_mark_eV": -0.9}}, "shares_within_0.3_eV_of_the_valence_band_top_percent": {"Se 4p": 51, "Te 5p": 46, "P 3p": 1, "the rest": 2}, "shares_within_0.3_eV_of_the_conduction_band_bottom_percent": {"Te 5p": 75, "Se 4p": 14, "Te 5s": 3, "P 3p": 2, "the rest": 6}, "shares_of_the_highest_filled_state_percent": {"Se 4p": 53, "Te 5p": 46, "the rest": 1}, "shares_of_the_lowest_empty_state_percent": {"Te 5p": 76, "Se 4p": 12, "Te 5s": 4, "P 3p": 2, "the rest": 6}}, "ground_state": {"method": "r²SCAN+rVV10", "program": "our DFT code", "energy_above_hull_meV_per_atom": 10, "magnetic_order": "none"}, "notes_on_the_results": {"notes": ["Part of P 3p lies far down, among the s bands, which pull its lower mark down to −13.4 eV, and can pull its centre too, which comes out at −6.80 eV, so neither is given as a value.", "The highest energy at which Cs 5p holds most of the states is −7.83 eV, and the next band begins 1.65 eV above that.", "The remaining notes are on the crystal's structure and ground state.", "In r²SCAN+rVV10, a gap as narrow as this crystal's is often half the real one, or less."]}, "run_times": {"this_property": ["Our DFT code, r²SCAN+rVV10 single point with density of states (12 atoms, 100 k-points, 567-point k-mesh for the density of states): 67 s on 16 vCPUs (Intel Xeon)."]}}